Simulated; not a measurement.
{"formula": "Fe3Ni", "space_group": "I4/mmm", "property": "magnetic ground state among collinear orders", "method": {"name": "r²SCAN", "program": "dft", "known_error": "On metals of V to Ni other than oxides and halides in our tests, it told rightly whether a magnet has a net moment or is an antiferromagnet in 82 of 96, made strong magnets' net moments 14% too large on average, and gave moments to 13 of 22 that have no magnetic order. Its competing phases and elements may have used any of our builds. Put on one zero, their energies agreed within 0.13 meV per atom in nine of ten, but about one magnetic run in fifty ended in another state."}, "notes": ["The moments are spins alone, and a site's is that within a sphere whose radius is about 0.4 of its atom's shortest bond.", "A label such as Fe1 counts that element's sites, in the structure's order.", "Moments that are too large can reverse the polarisation's sign, as they do in iron.", "r²SCAN puts the magnetic metals Cr, Fe and Co too low in energy beside many of their compounds, so one that has been made can seem unstable, most of all where that element is among its competing phases.", "In our tests r²SCAN made most magnetic metals' net moments too large, a few by over half. A weak moment can be several times too large, and even a large one may not be real."], "caution": "Some of these results are doubtful; see the notes after them.", "values": {"magnetic_order": "ferromagnetic", "kind_of_order_is_decided_in_this_method": true, "net_moment_μB_per_formula_unit": 9.19, "magnetisation_T": 2.29, "site_moments_μB": {"Fe1": 2.88, "Fe2": 2.88, "Fe3": 3.02, "Ni": 0.84}, "spin_polarisation_at_fermi_level_percent": -64, "list_of_orders": [{"order": "parallel spins", "energy_meV_per_magnetic_atom": 0}, {"order": "spins opposed in all of the Fe1–Fe1 pairs at 2.45 Å, none of the Fe2–Fe2 pairs at 2.45 Å, half of the Fe1–Fe3 pairs at 2.60 Å and none of the Fe2–Fe3 pairs at 2.60 Å", "energy_meV_per_magnetic_atom": 124}, {"order": "spins opposed in none of the Fe1–Fe1 pairs at 2.45 Å, none of the Fe2–Fe2 pairs at 2.45 Å, none of the Fe1–Fe3 pairs at 2.60 Å and all of the Fe2–Fe3 pairs at 2.60 Å", "energy_meV_per_magnetic_atom": 124}]}, "structure": {"cell": {"a": 3.468, "c": 15.526}, "sites": [["Fe", "4c", 0, 0.5, 0], ["Fe", "4d", 0, 0.5, 0.25], ["Fe", "4e", 0, 0, 0.1249], ["Ni", "4e", 0, 0, 0.3752]], "relaxed_in": "r²SCAN", "starting_structure": "a calculated one from the Alexandria database"}, "ground_state": {"method": "r²SCAN", "program": "dft", "energy_above_hull_meV_per_atom": 74}, "notes_on_the_results": {"notes": ["By their coarse meshes of k-points, the list's energies can be several meV off.", "The polarisation is averaged over about 0.1 eV, and is negative since it favours the minority spin.", "Another structure of this formula, one built by analogy with a form of Fe₃Co, in space group P4/mmm, lies 50 meV per atom below the crystal.", "This is the lowest state found from 17 collinear starts. The list's distances and energies, per Fe or Ni atom, are from rougher runs with fewer k-points, on the structure relaxed from parallel spins. One opposed order ends in a cell of another shape, which differs from this one by a strain of up to 18%, and lies 87 meV per Fe or Ni atom above this state. That isn't a coupling of the spins. The list leaves out further states, from +132 up."]}}